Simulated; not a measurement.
{"formula": "InSnBr2Cl", "space_group": "Imm2", "property": "Mössbauer parameters", "of": {"nucleus": "119Sn"}, "method": {"name": "r²SCAN+rVV10", "program": "dft", "known_error": "In our tests its isomer shifts missed 27 measured ones by 0.12 mm/s on average, and its splittings were typically a quarter off, and too large for tin(II)."}, "notes": ["The parameters are for atoms at rest. Velocities are for the γ ray of 23.87 keV. The splitting has the sign of eQVzz, for the excited level's tabulated quadrupole moment Q of −132 mb (Stone, IAEA, INDC(NDS)-0833, 2021).", "The isomer shift is against CaSnO₃ or SnO₂, from the density at the nucleus by a straight line that is fitted to the measured shifts of 27 sites. How well it ranks similar crystals hasn't been tested.", "Spin–orbit coupling is left out, which can move the gradients at and beside In and Sn. In our tests it moved some heavy elements' by next to nothing, and Bi's in Bi₂Se₃ by over half."], "caution": "The crystal's structure or ground state is in some doubt; see the notes after the results.", "values": {"sites": {"Sn": {"isomer_shift_mm_per_s": 3.83, "quadrupole_splitting_mm_per_s": 1.72, "Vzz_1e21_V_per_m2": -20.6, "asymmetry": 0.14, "Vzz_axis": "along c (towards a neighbouring In)"}}}, "structure": {"cell": {"a": 4.346, "b": 9.436, "c": 7.104}, "sites": [["In", "2a", 0, 0, 0], ["Sn", "2a", 0, 0, 0.4136], ["Br", "4d", 0, 0.2923, 0.8294], ["Cl", "2b", 0, 0.5, 0.2903]], "relaxed_in": "r²SCAN+rVV10", "starting_structure": "a calculated one, made by putting other elements into a structure from the Materials Project or the Crystallography Open Database and relaxing it with the learned potential PET-OMat"}, "ground_state": {"method": "r²SCAN+rVV10", "program": "dft", "energy_above_hull_meV_per_atom": 47, "magnetic_order": "none"}, "notes_on_the_results": {"notes": ["By Löwdin's projections, Sn's valence shell holds 1.85 s and 1.65 p electrons, of which the p orbital along the axis of Vzz holds 0.73 electrons, and the two across it 0.46 each on average. These counts move charge from anions to cations, so they compare only between sites with like neighbours, and to about 0.03 electron. In our tests such counts followed large changes of a gradient, but not always those of about 10%. In a few test crystals an s electron was worth about +3.6 mm/s of shift, and a p electron −0.4.", "The remaining notes are on the crystal's structure and ground state.", "The crystal's relaxation began in space group P1 with 5 atoms in the primitive cell, and ended within 0.03 Å of the higher symmetry of space group Imm2.", "At its size, the gap in r²SCAN+rVV10 is typically 20 to 40% too narrow, by our tests, and can be under half the real one."]}, "run_times": {"this_property": ["r²SCAN+rVV10 single point with electric field gradients (5 atoms, 294 k-points): 38 s on 4 vCPUs (Intel Xeon).", "r²SCAN+rVV10 single point (5 atoms, 294 k-points): 45 s on 4 vCPUs (Intel Xeon).", "Together these used 5.5 vCPU-minutes."]}}